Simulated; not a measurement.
{"step": "N2O* → NO* + N*", "covered_by": "O*, 10 in the cell, or 9.8 a nm²", "face": "Ru(0001)", "about": "Part of a network of reactions for the thermal atomic layer deposition of Ru on itself. The slab was cut from the crystal at rev-vdW-DF2's lattice (a = 2.711, c = 4.276 Å), and is 6.4 Å thick, with its lowest 50% of atoms held. In rev-vdW-DF2's tests of this slab with Cl, CO and an adatom, a finer k-mesh than the energies' moved an energy of adsorption by up to 0.01 eV (0.5%), a wider cell (where the site was the same) by 0.01 eV (0.6%), and more held layers by 0.07 eV (3.3%), where the percentages are of those energies' mean size.", "method": "Plane-wave PAW DFT in our DFT code. rev-vdW-DF2 made the structures and vibrations, from starts that learned potentials proposed, and r²SCAN+rVV10, optB88-vdW and RPBE are single points on those structures. optB88-vdW is close kin to rev-vdW-DF2, so their agreement shows little. RPBE has no dispersion, so it binds large fragments too weakly, to the slab and to each other. A star marks what is adsorbed. Energies are electronic, with no zero-point energy unless they say so. PET-MAD ran with D3 dispersion. The slab is Ru64, with its lowest 32 atoms held, in a cell of 1.02 nm² by 22.5 Å, with a dipole correction. Its k-mesh is 2×2 shifted for structures and 3×3 shifted for energies, which are extrapolated from a Gaussian smearing of 0.2 eV. Each energy had a search for lower electronic states. rev-vdW-DF2's also tested for a magnet, and the other methods have spin only where it found one. In a bond or a structure the slab's atoms are marked (s) and the layer's (l), and z is from the slab's highest atom under the layer alone. Atoms count as bonded within 1.22 times the sum of their covalent radii plus 0.1 Å, and hollows of different stacking aren't told apart. Wavenumbers are with the slab held still, so by the reduced mass the stretch of a bond to one of its atoms is too low, by up to about half where that atom is much the lighter. The layer is held still too, so the stretch of a heavy atom's bond to one of its light atoms can be several times too low. The layer's copies are spectators, and whatever the equation names is added to them. Every structure has that same count, which stay whole on the slab but are arranged anew, and its energy is taken against the layer alone, as its own search arranged it, which needn't be the lowest way. What is added can squeeze the spectators into the rest of a small cell, which can cost more than on a wide face at this coverage. Only a metal atom that is added, bare or in a complex, may bond to spectators, and not if one of its ligands is their like. Any other bond to one counts as another species, and so as another step. Whether such a layer would form, or last at a process's temperature, isn't tested here. Each reactant and product is at its lowest found, in a cell of its own with the whole layer. But N2O* was sought by landing the free molecule, so a lower form may lie behind a barrier. A path may pass through such a form, and the values still count from the given one.", "the_layer_alone_in_rev-vdW-DF2": {"copies_by_their_bonds": {"O to 3 Ru": 10}}, "search": "The learned potential PET-MAD began 18 scans and 40 guesses with the bonds half made, tried tops in 112 further arrangements of the spectators, and refined the lowest. DFT tried 3 of its lowest paths, and a lower one may exist. Moves between sites, of the spectators too, are taken to be faster than the step.", "known_errors": ["Against 15 barriers of small molecules on Ru, Rh, Ir and NiAl, derived from measurements (three are those of functionals that match molecular beams, one of them RPBE), the mean absolute error was 0.41 eV (46% of the mean size) in rev-vdW-DF2, 0.50 (55%) in r²SCAN+rVV10, 0.35 (39%) in optB88-vdW and 0.16 (18%) in RPBE. On average rev-vdW-DF2 put the 7 from the gas 0.56 eV (77%) too low, the 5 splittings on the surface 0.29 eV (31%) too low and the 3 recombinations 0.28 eV (22%) too high. In rev-vdW-DF2, 29 differences between them of over 0.2 eV (0.87 on average) were 58% off, and 86% had the right sign. So rev-vdW-DF2 missed our pass mark (0.2 eV and 25%, with differences under 50% off and 85% right in sign). RPBE met it. Trends between faces are barely tested. No measured case had a halogen, a precursor or a large ligand, or was on Mo or a silicide.", "That check is of clean faces. Among spectators only two values were checked, water's binding among O on Ru and CO's barrier to burning among O on Rh (with 0.44 of a layer, against the measured 0.5), and the mean absolute error was 0.18 eV (20% of the mean size) in rev-vdW-DF2, 0.33 (37%) in r²SCAN+rVV10, 0.18 (21%) in optB88-vdW and 0.27 (30%) in RPBE. These are too few for a pass.", "A lower arrangement may exist. A fragment that is no step's reactant has seldom had such a start.", "Of 161 random states and tops on covered faces, a search twice as long from another seed found one lower by over 0.1 eV for 29 (18%), by 1.12 eV at most, and only a higher one for 25. It found one for 1 of the 2 that had none.", "In 14 random cases with no spin in the narrower cells, VASP's r²SCAN+rVV10 gave the saddles' heights over their two ends within 0.008 eV of this program's on average (1.0% of their mean size), and 0.04 eV at worst."], "outcome": "The top is a saddle that was converged on DFT's forces, with a negative curvature along its mode. DFT relaxations from its two sides gave the structures before and after it. Those could stop at 0.05 eV/Å, so either may be a shelf and no true minimum.", "top_above_the_reactants_eV": {"covered": {"rev-vdW-DF2": 0.88, "r²SCAN+rVV10": 0.96, "optB88-vdW": 0.89, "RPBE": 1.14, "range": "0.26 eV, 27% of their mean size (0.08 eV without RPBE)"}, "clean": {"rev-vdW-DF2": 0.07, "r²SCAN+rVV10": 0.1, "optB88-vdW": 0.07, "RPBE": 0.05}}, "top_above_the_free_molecule_eV": {"covered": {"rev-vdW-DF2": 0.17, "r²SCAN+rVV10": 0.07, "optB88-vdW": 0.16, "RPBE": 1.07, "range": "1.00 eV, 272% of their mean size (0.10 eV without RPBE)", "signs": "agree"}, "clean": {"rev-vdW-DF2": -1.18, "r²SCAN+rVV10": -1.37, "optB88-vdW": -1.15, "RPBE": -0.15}}, "top_above_the_products_eV": {"covered": {"rev-vdW-DF2": 1.82, "r²SCAN+rVV10": 1.93, "optB88-vdW": 1.76, "RPBE": 1.79, "range": "0.17 eV, 9% of their mean size (0.17 eV without RPBE)"}, "clean": {"rev-vdW-DF2": 2.23, "r²SCAN+rVV10": 2.34, "optB88-vdW": 2.22, "RPBE": 2.25}}, "reaction_energy_eV": {"covered": {"rev-vdW-DF2": -0.93, "r²SCAN+rVV10": -0.97, "optB88-vdW": -0.87, "RPBE": -0.65, "range": "0.32 eV, 37% of their mean size (0.10 eV without RPBE)", "signs": "agree"}, "clean": {"rev-vdW-DF2": -2.16, "r²SCAN+rVV10": -2.24, "optB88-vdW": -2.15, "RPBE": -2.19}}, "rise_of_the_top_from_the_clean_face_eV": {"rev-vdW-DF2": 1.34, "r²SCAN+rVV10": 1.43, "optB88-vdW": 1.31, "RPBE": 1.22, "range": "0.21 eV, 16% of their mean size (0.12 eV without RPBE)", "signs": "agree"}, "entrance": "PET-MAD pressed the molecule through the layer onto the slab and lifted it off in several ways, and DFT relaxed only the highest point of the lowest one or two, with the height of its centre held and springs that keep its bonds from stretching far, which can raise it. A point whose layer then moved by over 0.8 Å is passed over, so the easiest way in may be lower. It lay 2.7 Å from the slab, and at -0.08 eV against the free molecule in rev-vdW-DF2. So no clear barrier over the gas was seen, but the potential may hide one further in.", "rates": {"about": "By transition-state theory, at kT/h over the highest in free energy of the top and the two sides, with no tunnelling, diffusion or count of equivalent paths. Where two fragments meet, a constant is per site, and is to be multiplied by both coverages. The adsorbate's atoms vibrate harmonically on a rigid slab, with imaginary modes and those under 50 cm⁻¹ raised to that, which understates the entropy of what is loosely bound. They leave out the layer's own vibrations and the entropy of its arrangements.", "°C": [200, 300, 400], "forward": {"rev-vdW-DF2_zero_point_change_to_the_top_eV": -0.06, "rev-vdW-DF2_prefactor_over_the_top_at_300_°C_per_s": "1.2e+12", "log10_rate_constant_per_s": {"rev-vdW-DF2": [3.3, 4.9, 6.0], "r²SCAN+rVV10": [2.6, 4.2, 5.4], "optB88-vdW": [3.3, 4.8, 5.9], "RPBE": [0.6, 2.6, 4.0], "range": [2.7, 2.3, 2.0], "range_without_RPBE": [0.7, 0.7, 0.6]}}, "backward": {"rev-vdW-DF2_zero_point_change_to_the_top_eV": -0.04, "rev-vdW-DF2_prefactor_over_the_top_at_300_°C_per_s": "9.5e+12", "log10_rate_constant_per_s": {"rev-vdW-DF2": [-6.0, -2.6, -0.2], "r²SCAN+rVV10": [-7.1, -3.6, -1.1], "optB88-vdW": [-5.4, -2.1, 0.2], "RPBE": [-5.7, -2.4, -0.1], "range": [1.7, 1.5, 1.3], "range_without_RPBE": [1.7, 1.5, 1.3]}}, "from_the_gas": {"about": "Of an ideal gas that is trapped at every collision, and then either leaves or takes this step, on 15 sites a nm². It assumes a free way to where the path begins, which may be a ready hole in the layer, so the real chance may be orders of magnitude lower.", "collisions_per_site_and_s_at_10_Pa": [12000.0, 11000.0, 10000.0], "log10_chance_per_collision_if_the_way_in_is_free": {"rev-vdW-DF2": [-5.1, -4.7, -4.4], "r²SCAN+rVV10": [-4.0, -3.8, -3.6], "optB88-vdW": [-5.0, -4.7, -4.4], "RPBE": [-14.7, -12.6, -11.2], "range": [10.7, 8.8, 7.6], "range_without_RPBE": [1.1, 0.9, 0.8]}}}, "in_rev-vdW-DF2": {"apart": {"N2O*": "N to 1 Ru", "N*": "N to 3 Ru", "NO*": "N to 1 Ru"}, "along_the_path": {"before": {"eV_against_the_top_on_the_structures_mesh": -0.06, "parting_N1–N2_Å": 1.75, "bonded": "N to 3 Ru"}, "top": {"eV_against_the_top_on_the_structures_mesh": 0.0, "parting_N1–N2_Å": 1.92, "bonded": "N to 3 Ru"}, "after": {"eV_against_the_top_on_the_structures_mesh": -1.23, "parting_N1–N2_Å": 2.7, "bonded": "N to 3 Ru (×2)"}}, "at_the_top": {"bonds_to_the_slab_Å": {"N1–Ru(s)": [1.95, 1.95, 1.97]}, "own_bonds_Å": {"N2–O3": 1.14}, "bader_charge_e": -0.55, "bader_charges_e": {"N1": -0.74, "N2": 0.53, "O3": -0.34}, "work_function_eV": {"the_layer_alone": 6.38, "with_it": 5.89}, "wavenumbers_cm-1": "41i 53 141 175 404 468 539 633 1805", "to_the_nearest_spectators_Å": ["N1–O(l) 2.68", "N1–O(l) 2.77", "N1–O(l) 2.82"], "structure_Å": "N1 0.00 0.00 1.10; N2 -0.84 -0.60 2.72; O3 -1.34 0.23 3.32; Ru(s) -1.35 -0.73 -0.11; Ru(s) 1.40 -0.73 -0.04; Ru(s) 0.05 1.64 0.00; O(l) 1.30 -2.34 1.18; O(l) -1.33 2.43 1.19; O(l) 1.43 2.43 1.21"}}, "doubts": ["Some of these results are doubtful; see the notes after them."], "notes_on_the_results": {"doubts": ["In rev-vdW-DF2 2 of 5 starts of N2O* on the clean face didn't stay as they were. The lowest of those became N2* + O*, 2.79 eV below the given state, which may be short-lived."]}, "run_times": ["a search for a fragment's layers with the learned potential PET-MAD (82 atoms): 707 s on 16 vCPUs (AMD EPYC).", "anneals by molecular dynamics, and relaxations with a learned potential, and not DFT (74 atoms): 107 s on one shared H100.", "relaxations with a learned potential, and not DFT (74 atoms): 1 s on one shared H100.", "rev-vdW-DF2 relaxation of a slab in our DFT code, 4 runs (74 atoms): 36 to 42 s each on 16 vCPUs (AMD EPYC).", "rev-vdW-DF2 single point on a slab in our DFT code, with a search for lower electronic states, 3 runs (74 to 77 atoms): 18 to 380 s each on 16 vCPUs (AMD EPYC, Intel Xeon).", "a search for a fragment's poses with the learned potential PET-MAD (67 atoms): 562 s on 16 vCPUs (AMD EPYC).", "a search for a step's saddles with the learned potential PET-MAD, 2 runs (67 to 77 atoms): 341 to 1,298 s each on 16 vCPUs (AMD EPYC, Intel Xeon).", "a search for a fragment's poses among spectators with the learned potential PET-MAD (77 atoms): 368 s on 16 vCPUs (Intel Xeon).", "rev-vdW-DF2 search for a saddle and its ends in our DFT code, with the learned potential PET-MAD choosing the steps (77 atoms): 822 s on 16 vCPUs (AMD EPYC).", "r²SCAN+rVV10 single point on a slab in our DFT code, with a search for lower electronic states, 2 runs (74 to 77 atoms): 125 to 178 s each on 16 vCPUs (AMD EPYC).", "optB88-vdW single point on a slab in our DFT code, with a search for lower electronic states, 2 runs (74 to 77 atoms): 40 to 62 s each on 16 vCPUs (AMD EPYC, Intel Xeon).", "RPBE single point on a slab in our DFT code, with a search for lower electronic states, 2 runs (74 to 77 atoms): 33 to 54 s each on 16 vCPUs (AMD EPYC).", "rev-vdW-DF2 force constants of an adsorbate by finite differences in our DFT code (77 atoms): 238 s on 16 vCPUs (AMD EPYC)."]}